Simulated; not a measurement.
{"formula": "ScFePd6", "space_group": "P4/mmm", "property": "electric field gradients and quadrupole couplings", "method": {"name": "r²SCAN", "program": "our DFT code", "known_error": "In our tests on 74 crystals, none a known magnet or with a U, 83 quadrupole couplings lay typically 10% from the measured ones, but small ones can be far off, and in four salts with nearly degenerate d orbitals Fe's Mössbauer splittings were mostly 1.6 to 3 times too large."}, "notes": ["The gradients are for atoms at rest. Vzz is the tensor's principal value of largest size. A coupling is the size of eQVzz/h, for the isotope's tabulated quadrupole moment Q (Stone, IAEA, INDC(NDS)-0833, 2021). A site's number counts its element's sites in the structure's order.", "The gradients are those of the magnetic state, whose order, uneven filling of the orbitals or slight distortion can give a site a gradient or an asymmetry that the structure's symmetry forbids. Where it makes a site's atoms differ, the largest is given. An NQR line leaves out the hyperfine field of that order, which would split it.", "The remaining notes are on the crystal's structure and ground state.", "r²SCAN puts the magnetic metals Cr, Fe and Co too low in energy beside many of their compounds, so one that has been made can seem unstable, most of all where that element is among its competing phases.", "r²SCAN can give a metal moments that are too large, or that the real one lacks, and can choose the wrong order."], "caution": "Some of these results are doubtful; see the notes after them.", "values": {"sites": {"Sc": {"Vzz_1e21_V_per_m2": -0.01}, "Fe": {"Vzz_1e21_V_per_m2": -0.44, "asymmetry": 0.0}, "Pd1": {"Vzz_1e21_V_per_m2": -9.49, "asymmetry": 0.0, "isotope": "105Pd", "quadrupole_coupling_size_MHz": 151, "highest_NQR_line_MHz": 45.4}, "Pd2": {"Vzz_1e21_V_per_m2": -3.41, "asymmetry": 0.0, "isotope": "105Pd", "quadrupole_coupling_size_MHz": 54.5, "highest_NQR_line_MHz": 16.3}, "Pd3": {"Vzz_1e21_V_per_m2": -5.42, "asymmetry": 0.05, "isotope": "105Pd", "quadrupole_coupling_size_MHz": 86.5, "highest_NQR_line_MHz": 25.9}}}, "structure": {"cell": {"a": 3.918, "c": 7.84}, "sites": [["Sc", "1a", 0, 0, 0], ["Fe", "1b", 0, 0, 0.5], ["Pd", "1c", 0.5, 0.5, 0], ["Pd", "1d", 0.5, 0.5, 0.5], ["Pd", "4i", 0, 0.5, 0.2589]], "relaxed_in": "r²SCAN", "starting_structure": "a calculated one from the Alexandria database"}, "ground_state": {"method": "r²SCAN", "program": "our DFT code", "energy_above_hull_meV_per_atom": 13, "magnetic_order": "ferromagnetic"}, "notes_on_the_results": {"notes": ["At Sc, a coarser mesh of k-points changes the gradient by 182%.", "The gradient at Pd1, Pd2 and Pd3 is what is left of large parts that cancel. In our repeats of gradients over 0.3 × 10²¹ V/m² that passed our other checks, our DFT code's and VASP's sizes differed by over a quarter at 3 of 36 sites of Pd and 12 of 55 of Pt.", "At Fe, Pd1, Pd2 and Pd3, a coarser mesh of k-points may change the gradient by up to a quarter, or by 0.04 × 10²¹ V/m² where it is small.", "At Sc the asymmetry comes out as 0.00, with Vzz along c, and 45Sc's coupling and highest NQR line as 0.037 and 0.008 MHz. Only Vzz is given as a value, and it shows only that the gradient is near zero, since in a metal so small a one may be mostly the k-mesh's noise."]}, "run_times": {"this_property": ["Our DFT code, r²SCAN single point with electric field gradients, 2 runs (8 atoms, spin-polarised): 27 s (1,536 k-points) and 55 s (3,150 k-points) on 16 vCPUs (AMD EPYC)."]}}